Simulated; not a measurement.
{"film": "amorphous InGaZnO₄ of low density (4.75 g/cm³)", "defect": "one F in place of an O", "series": "F atoms in place of O in amorphous InGaZnO₄ of low density (4.75 g/cm³), from site to site", "method": "Plane-wave PAW DFT in our DFT code, at the one k-point (¼, ¼, ¼) and at the film's own fixed lattice. r²SCAN found the structures, with the middle of a smooth cutoff at 330 eV in the searches and then at 540 eV. HSE06, DD-PBE0 and HISS are single points at those structures, at 510 eV. DD-PBE0 has 1/ε∞ = 0.337 of exact exchange, by the film's calculated ε∞, and HISS is a double range-separated hybrid. An even number of electrons was relaxed without spin, and then tested for a lower magnetic state in r²SCAN, but not in the hybrids. \"HSE06, relaxed\" is no single point, but has each structure converged again in HSE06. At each charge DFT relaxed starting structures about the site. Where a first round of those gave a form of the wanted sort, with an even number of electrons, a learned potential proposed more. The lowest form of that sort was taken, which needn't be the lowest in the cell. Where hops were searched, it then settled, step by step, into any lower minimum that it reaches with its charge kept, either over less than 0.2 eV or, if that minimum is no hop away, by a way no higher than its lowest hop. The film wasn't annealed about it. At +1 it's the ion F⁻ at the chosen O's site, or within 2.5 Å of it. At −1, r²SCAN searched for a form that traps two further electrons on metals, of which one lies within 4.2 Å of that site or of the ion. Where there is none, or the level (+1/−1) lies over the conduction edge, it's a shallow donor as far as this search shows, and any such trap is at most metastable. Its starts had the ion at or beside its site, so that form and level are for an ion that has had no time to diffuse away. Parting into a neutral vacancy and a distant ion is often lower, and is estimated apart, where both were calculated. That adds the vacancy's formation energy to that of the added ion that is its cell's lowest in r²SCAN, with no interaction or barrier. Charge 0 wasn't searched, since all three traps of one electron that we tested gave it to the band in a larger cell. A formation energy has the Fermi level at the same method's conduction edge, counts F from ½F₂ and O from ½O₂ at rest, and has Kumagai and Oba's correction for a charge's images. A level (q/q′) is the Fermi level at which those charges' lowest forms tie. Unless they say otherwise, levels are counted from the same method's conduction edge in the perfect cell, with its atoms at rest, so a positive one is in the band. The valence edge is that cell's highest filled level, and a level under it means that the holes would rather be in the band. Two charges' forms may lie at different places, and what is calculated from both then includes the energy of that move. The edges are from a 2×2×2 mesh through Γ. Electrons that spread over more than a quarter of the atoms are the band's, and give no value. Atoms' charges and spins, lengths and harmonic wavenumbers are r²SCAN's, the last with all but the defect's own atoms held. A free energy adds the ideal gases, those atoms' modes and an O₂'s spin states, less the chosen O's three modes for each O of the film that those atoms include or replace, and no other change in the film's vibrations or edges. To see whether the glass itself had relaxed, each of r²SCAN's forms was undone and relaxed, which can miss a gain. A form one hop away wasn't, and may include one. It's the end of a hop that was recorded, and others may end lower. In, Ga and Zn count as bonded to O, F or N within 2.65, 2.35 and 2.5 Å, and to Cl within 0.35 more. Two anions are bonded within 2.1 Å, or 2.3 with Cl. A metal's count of O leaves out an added O₂. Its bond to O is broken or made if it passes that length by 0.15 Å on both sides. Coordinates are in Å from the middle of the defect's anions, or from the O that has most of a lone hole, as are a form's distances to the chosen site and to other forms. The film's change leaves out any atom that is added or taken out, with its bonds.", "film's_making": "The film is modelled by 8 cubic, periodic and stoichiometric cells of 168 atoms, with no surface and no hydrogen of their own. A learned potential cooled each from a melt, at 10 K/ps from 1,900 to 700 K, in a swollen box that it then released, which left it less dense, with wider voids. r²SCAN relaxed the cells to zero pressure, though a cube keeps a shear stress of about 1 GPa, and aged them: it put a vacancy (neutral, and +2) or a proton at each O, or a hydride beside each metal atom, relaxed, undid that and relaxed again, and kept any form that was over 0.04 eV lower with no O–O or metal–metal bond. A wider search can still find lower ones. A sputtered or ALD film isn't made so, and its structure may differ.", "known_errors": "At 30 sites of ten such defects in three compositions, r²SCAN's search was repeated with up to twice the starts and other random shakes. Of their 55 forms, 51 kept their energy within 0.05 eV. The other four differed by 0.3 to 0.5 eV (20 to 35% of r²SCAN's mean gap), two each way, so a search can miss a lower form. The two that fell were among the five traps beside F or Cl, so the level (+1/−1) may well be too high, there by 0.15 eV. In cells four times as large, relaxed again in r²SCAN at the lower cutoff and with no new search, 55 formation energies moved by 0.13 eV, and 39 levels by 0.12 (root mean squares; both about 9% of that gap). Those of charged added O, of two holes and of two trapped electrons moved by up to 0.5. At the same structures, 16 r²SCAN levels differed in VASP by 0.04 eV, and 47 formation energies by 0.08 (root mean squares; 3 and 6% of that gap). From each method's conduction edge, 27 two-electron levels of added O, and of N, F or Cl in an O's place, lay on average 0.60 eV higher in r²SCAN than in the RPA with G₀W₀'s edge, and 0.42 higher in HSE06 (20 and 14% of G₀W₀'s gap). DD-PBE0's and HISS's differed from the RPA's by 2 and 4% of it (root mean squares).", "lab_check": "No energy or level of this defect in an amorphous film was compared with a measurement, so those and their trends with composition are unchecked. In crystals, the enthalpies of making ZnF₂ and GaF₃ from their metals' oxides and F₂, with O₂ given off, were compared with measured ones, at 298 K and with r²SCAN's harmonic modes. HSE06's were 2.5% off (0.05 eV for each F; a root mean square), within our bar of 0.2 eV, r²SCAN's and DD-PBE0's 3%, and HISS's 6%. In crystalline In₂O₃ and ZnO, r²SCAN's search found no form that traps further electrons. That agrees with measured films of In₂O₃ and (Mg,Zn)O, in which F is a shallow donor, though most of their F gives no carrier. HSE06's gap of amorphous InGaZnO₄ is 21% under measured ones, and DD-PBE0's and HISS's are 8 to 9% over.", "cell": {"atoms": "In24 Ga24 Zn24 O96", "side_Å": 13.65, "film's_density_g/cm³": 4.75}, "site": "cell 3, site 133 (Ga2Zn), an O that was chosen at random, apart from its cell's others", "that_O_in_the_perfect_film": {"its_metals_(and_how_many_O_each_has)": "Ga at 1.83 Å (4 O), Ga at 1.85 Å (4 O), Zn at 1.90 Å (3 O)", "Bader_charge_e": -1.31, "electron's_potential_energy_over_the_mean_at_O_eV": 0.28, "atoms_within_3.5_Å_of_it_xyz": "O 0.00 0.00 0.00; Ga 0.31 1.24 1.32; Ga -1.14 -1.34 0.58; Zn 1.31 -0.82 -1.10; O -1.28 2.09 1.43; O 0.06 -2.73 0.85; O 0.71 0.20 2.84; O 0.25 -1.92 -2.24; O -1.99 -0.73 2.09; O -2.38 -1.61 -0.78; O 1.80 2.24 0.87; O 3.01 -0.17 -0.86"}, "cell's_gap_eV": {"r²SCAN": 1.5, "HSE06": 2.6, "DD-PBE0": 4.14, "HISS": 3.46, "HSE06, relaxed": 2.64}, "calculated_static_permittivity_in_the_correction": 8.0, "charges": [{"charge": "+1", "starting_structures": "24", "it_is": "a fluoride ion", "its_anions": [{"atom": "F", "its_metals_(and_how_many_O_each_has)": "Ga at 1.95 Å (3 O), Ga at 1.95 Å (3 O), Zn at 2.27 Å (4 O)", "Bader_charge_e": -0.78}], "from_the_chosen_site_Å": 0.09, "film's_change": {"furthest_move": "Zn by 0.66 Å", "move_over_0.5_Å": "1 Zn", "bonds_made": "2 Zn–O"}, "atoms_within_3.5_Å_xyz": "F 0.00 0.00 0.00; Ga -1.17 -1.46 0.56; Ga 0.30 1.30 1.42; Zn 1.48 -1.49 -0.85; O 0.29 -2.60 0.55; O -1.33 2.00 1.32; O 0.68 0.13 2.79; O -1.97 -0.79 2.03; O 1.78 2.21 0.87; O -2.36 -1.63 -0.82; O 2.87 -0.26 -0.78; O 0.23 -2.03 -2.28", "its_own_atoms'_wavenumbers_cm⁻¹": [407, 335, 225], "formation_energy_eV": {"r²SCAN": -0.82, "HSE06": -0.53, "DD-PBE0": 0.09, "HISS": -0.15, "HSE06, relaxed": -0.49}, "of_which_the_images'_correction_in_r²SCAN_eV": 0.16, "to_add_for_a_free_energy_eV": {"against": "1 bar of F₂ and 0.2 bar of O₂", "100 °C": -0.07, "250 °C": -0.09, "400 °C": -0.12}}, {"charge": "−1", "starting_structures": "31, of which 15 shared their charge with a band, or had no bond to hold it", "it_is": "a fluoride ion, with two electrons trapped near it", "its_anions": [{"atom": "F", "its_metals_(and_how_many_O_each_has)": "Ga at 1.84 Å (3 O), Zn at 2.00 Å (3 O)", "Bader_charge_e": -0.78}], "trapped_electrons": {"of_the_highest_filled_level": "Ga with 3 O has 23% (and gains 0.68 e), In with 4 O has 17% (and gains 0.44 e)", "closest_of_those_metals": "Ga–In at 2.70 Å, against 4.20 in the perfect film"}, "from_the_chosen_site_Å": 0.28, "film's_change": {"furthest_move": "Ga by 0.94 Å", "move_over_0.5_Å": "1 Ga, 1 In and 1 Zn", "bonds_broken": "1 In–O", "bonds_made": "1 Zn–O"}, "atoms_within_3.5_Å_xyz": "F 0.00 0.00 0.00; Ga 0.23 1.07 1.48; Zn 1.22 -1.50 -0.50; O -1.35 1.91 1.47; O 1.74 2.04 1.03; O 0.29 -2.77 0.75; O 2.83 -0.50 -0.59; O 0.69 -0.01 2.91; O 0.23 -2.13 -2.09; O -1.96 -0.85 2.17; Ga -1.65 -2.34 1.06; O -2.43 -1.89 -0.60", "its_own_atoms'_wavenumbers_cm⁻¹": [507, 289, 164], "trapped_electrons'_Kohn–Sham_level_from_the_conduction_edge_eV": {"r²SCAN": -0.3, "HSE06": -0.85, "DD-PBE0": -2.1, "HISS": -1.3, "HSE06, relaxed": -1.01}, "formation_energy_eV": {"r²SCAN": 0.38, "HSE06": 0.23, "DD-PBE0": -0.28, "HISS": 0.14, "HSE06, relaxed": 0.18}, "of_which_the_images'_correction_in_r²SCAN_eV": 0.12, "to_add_for_a_free_energy_eV": {"against": "1 bar of F₂ and 0.2 bar of O₂", "100 °C": -0.07}}], "between_the_charges'_forms_in_r²SCAN_Å": {"+1 and −1": 0.2}, "levels_from_the_conduction_edge_eV": {"(+1/−1)": {"r²SCAN": 0.6, "HSE06": 0.38, "DD-PBE0": -0.19, "HISS": 0.15, "HSE06, relaxed": 0.34}}, "stablest_of_these_charges_at_the_conduction_edge,_before_any_hop": {"r²SCAN": "+1", "HSE06": "+1", "DD-PBE0": "−1", "HISS": "+1", "HSE06, relaxed": "+1"}, "those_methods_agree_on_it": false, "formation_energy_of_this_site's_bare_vacancy,_before_any_settling_elsewhere,_by_charge_eV": {"+2": {"r²SCAN": 4.13, "HSE06": 4.48, "DD-PBE0": 5.91, "HISS": 5.55, "HSE06, relaxed": 4.5}, "0": {"r²SCAN": 3.84, "HSE06": 3.71, "DD-PBE0": 3.91, "HISS": 4.16, "HSE06, relaxed": 3.71}}, "energy_of_filling_it_from_½F₂,_with_electrons_at_the_conduction_edge_eV": {"from charge 0 to +1": {"r²SCAN": -4.66, "HSE06": -4.24, "DD-PBE0": -3.82, "HISS": -4.31, "HSE06, relaxed": -4.21}, "from charge +2 to +1": {"r²SCAN": -4.95, "HSE06": -5.0, "DD-PBE0": -5.82, "HISS": -5.7, "HSE06, relaxed": -5.0}}, "if_it_parts_into_that_vacancy_and_a_distant_ion": {"added_ions_compared_in_this_cell": 2, "formation_energy_of_the_lowest_at_−1_eV": {"r²SCAN": -3.38, "HSE06": -3.33, "DD-PBE0": -4.02, "HISS": -3.85, "HSE06, relaxed": -3.36}, "its_sum_with_the_neutral_vacancy's_eV": {"r²SCAN": 0.46, "HSE06": 0.39, "DD-PBE0": -0.11, "HISS": 0.31, "HSE06, relaxed": 0.35}, "that_sum_over_the_searched_form_at_−1_eV": {"r²SCAN": 0.08, "HSE06": 0.16, "DD-PBE0": 0.18, "HISS": 0.17, "HSE06, relaxed": 0.17}, "level_(+1/−1)_with_that_sum,_from_the_conduction_edge_eV": {"r²SCAN": 0.64, "HSE06": 0.46, "DD-PBE0": -0.1, "HISS": 0.23, "HSE06, relaxed": 0.42}}, "notes": ["At charge −1, in r²SCAN, the highest filled level lies over the conduction edge or within 0.3 eV of it, so in a larger cell the band may take its electrons.", "In r²SCAN, HSE06, HISS and relaxed HSE06 it's a shallow donor here, unless the ion can leave its site behind, and this form at −1 is at most metastable."], "note_on_the_runs": "A run of rough relaxations has up to four, with the time of all and the steps of the longest.", "run_times": ["rough r²SCAN relaxations of a search, in our DFT code, 20 runs (168 atoms): 93 to 1,001 s each on 4 vCPUs (AMD EPYC, Intel Xeon).", "relaxations with a learned potential, and not DFT (168 atoms): 7 s on one shared H100.", "r²SCAN relaxation and single point, in our DFT code, 3 runs (168 atoms): 251 to 467 s each on 8 vCPUs (AMD EPYC, Intel Xeon).", "single points in HSE06, DD-PBE0, HISS, with the search for lower states, in our DFT code, 2 runs (168 atoms): 56 to 58 s each on one H100.", "HSE06 relaxation and single point, in our DFT code, 2 runs (168 atoms): 29 to 39 s each on one H100.", "r²SCAN force constants by finite differences, in our DFT code, 3 runs (168 atoms): 239 to 746 s each on 8 vCPUs (AMD EPYC, Intel Xeon).", "the molecule F₂ in each method, with its modes, in our DFT code (2 atoms): 210 s on 8 vCPUs (Intel Xeon).", "the molecule O₂ in each method, in our DFT code (2 atoms): 75 s on one H200.", "rough r²SCAN relaxations of a search, in our DFT code (168 atoms): 65 s on 8 vCPUs (AMD EPYC).", "single points in HSE06, DD-PBE0, HISS, with the search for lower states, in our DFT code (168 atoms): 40 s on one H200.", "HSE06 relaxation and single point, in our DFT code (168 atoms): 25 s on one H200.", "single points in r²SCAN, HSE06, DD-PBE0, HISS, with the search for lower states, in our DFT code (168 atoms): 146 s on one H200.", "single points in HSE06, with the search for lower states, in our DFT code (168 atoms): 39 s on one H200."]}